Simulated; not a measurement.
{"formula": "CsK3Bi2O5", "space_group": "Cm", "property": "spin–orbit splittings at the band edges", "method": {"name": "r²SCAN with spin–orbit coupling", "program": "dft", "known_error": "In our tests on 11 semiconductors with no atom heavier than tellurium, r²SCAN's split-off energies were typically 5% under the measured ones (in Carrier and Wei, arXiv:cond-mat/0403409), while its gaps are usually too narrow, and its spin splittings have had only one test against measurement (Sakano et al., arXiv:1205.3005)."}, "notes": ["The bands, and so the gap, were made self-consistent with spin–orbit coupling, with no atom moved.", "Coordinates of k are in the reciprocal axes of the conventional cell.", "The remaining notes are on the crystal's structure and ground state.", "With spin–orbit coupling a gap in r²SCAN is usually too narrow, so it needn't be nearer the real one than the gap without."], "structure": {"cell": {"a": 9.623, "b": 6.714, "c": 8.041, "beta": 99.76}, "sites": [["Cs", "2a", 0, 0, 0], ["K", "2a", 0.0116, 0, 0.5125], ["K", "2a", 0.3381, 0, 0.3802], ["K", "2a", 0.6631, 0, 0.6446], ["Bi", "2a", 0.3642, 0, 0.8364], ["Bi", "2a", 0.6712, 0, 0.2118], ["O", "2a", 0.5813, 0, 0.9498], ["O", "4b", 0.065, 0.2733, 0.2989], ["O", "4b", 0.3799, 0.226, 0.674]], "relaxed_in": "r²SCAN", "starting_structure": "a calculated one from the Open Quantum Materials Database"}, "values": {"r²SCAN_gap_without_the_coupling_eV": 3.29, "r²SCAN_gap_with_the_coupling_eV": 3.12, "valence_top_at": "near k = (0.96, 0.01, −0.08)", "conduction_bottom_at": "near k = (0.31, 0.31, −0.54)", "valence_spin_splitting_meV": 15, "valence_spin_splitting_coefficient_α_eV_Å": 0.11, "conduction_spin_splitting_meV": 190}, "ground_state": {"method": "r²SCAN", "program": "dft", "energy_above_hull_meV_per_atom": 43, "magnetic_order": "none"}, "notes_on_the_results": {"notes": ["Without the coupling, neither edge is a threefold level that lies clear of the other bands, so no split-off energy is given.", "Spins at the valence edge: the band's two branches lie 15 meV apart. The edge lies 0.077 Å⁻¹ from the zone-boundary point k = (1, 0, 0), where time reversal makes them meet, and 3.6 meV higher than the band there. Near that point they part by 2αk, with a linear coefficient α of 0.11 eV Å roughly across [1 0 −1] and next to nothing along it. The spins turn the opposite way to k as k goes round the point, in Dresselhaus's pattern. Their component along any one axis makes up at most 50% of their squared length, with each direction of k weighted by its splitting squared. Rashba's pattern makes up 8% of the spins' squared length, with the same weights.", "Spins at the conduction edge: the band's two branches lie 193 meV apart. The edge is a valley away from the k-points at which time reversal makes them meet, so it has no linear coefficient. Of such points the band comes nearest to the edge at the zone-boundary point k = (0.5, 0.5, −0.5), 86 meV higher, near which its branches part by 2αk, with α of 0.70 eV Å roughly along [3 2 1], 0.13 roughly along [1 −2 −3], and next to nothing at right angles to both.", "The remaining notes are on the crystal's structure and ground state.", "Without spin–orbit coupling, a wide gap in r²SCAN of an oxide of Bi is typically within about 10% of the measured edge of absorption."]}, "run_times": {"this_property": ["r²SCAN+SOC single point with band energies (11 atoms, 36 k-points, with a search for the band edges over many further k-points): 50 s on 16 vCPUs (Intel Xeon)."]}}